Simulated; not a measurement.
{"formula": "C10H15N9Zn", "space_group": "P-1", "property": "effective masses", "method": {"name": "r²SCAN+rVV10 without spin–orbit coupling or phonons, as the bare bands' conductivity masses, averaged over each edge's carriers at 300 K", "program": "The DFT code and BoltzTraP2 26.3.1"}, "notes": ["A carrier's mass is the harmonic mean over directions.", "The distance to the next band is the least at one k-point, among the states within 0.1 eV of the edge.", "A density-of-states mass gives the effective density of states at 300 K, and can lie under the conductivity mass where a band isn't parabolic.", "Values are capped at 50 mₑ. A heavier mass is only rough, and the interpolation's noise can make it far too light.", "Coordinates of k are in the reciprocal axes of the conventional cell.", "The remaining notes are on the crystal's structure and ground state.", "r²SCAN makes azides too stable beside N₂. So an azide can seem stable though the real one would release energy by giving off N₂.", "In a crystal of molecules, the gap in r²SCAN+rVV10 was typically 35 to 45% narrower than by G₀W₀ in our tests."], "caution": "Some of these results are doubtful; see the notes after them.", "values": {"electron_mass_mₑ": 16, "electron_masses_by_direction_mₑ": {"at 11° from a": 7.7, "at 16° from [1−10]": 23, "at 7° from the normal to the ab plane": "over 50"}, "electron_density_of_states_mass_mₑ": 9.9, "effective_density_of_conduction_states_at_300_K_per_cm3": 7.8e+20, "conduction_bottom_at": "zone-boundary point k = (0.5, 0, 0)", "distance_to_the_next_conduction_band_eV": 0.05, "hole_mass_mₑ": 16, "hole_masses_by_direction_mₑ": {"at 13° from [1−10]": 9.4, "at 7° from [111]": 19, "at 7° from [11−1]": 30}, "hole_density_of_states_mass_mₑ": 12, "effective_density_of_valence_states_at_300_K_per_cm3": 9.9e+20, "valence_top_at": "near k = (0.29, 0.08, 0.06)", "distance_to_the_next_valence_band_eV": 0.0}, "structure": {"cell": {"a": 7.035, "b": 9.254, "c": 11.385, "alpha": 70.69, "beta": 73.88, "gamma": 71.43}, "sites": [["Zn", "2i", 0.2208, 0.1031, 0.2691], ["C", "2i", 0.0286, 0.2212, 0.8989], ["C", "2i", 0.0176, 0.5963, 0.6785], ["C", "2i", 0.0609, 0.0075, 0.8159], ["C", "2i", 0.0838, 0.2082, 0.5123], ["C", "2i", 0.151, 0.0885, 0.8591], ["C", "2i", 0.1787, 0.8657, 0.7735], ["C", "2i", 0.1856, 0.666, 0.6794], ["C", "2i", 0.1781, 0.7343, 0.1042], ["C", "2i", 0.256, 0.8222, 0.149], ["C", "2i", 0.3229, 0.3445, 0.3598], ["N", "2i", 0.0887, 0.8057, 0.7257], ["N", "2i", 0.1492, 0.2801, 0.377], ["N", "2i", 0.1392, 0.9477, 0.1893], ["N", "2i", 0.3031, 0.4491, 0.961], ["N", "2i", 0.3418, 0.33, 0.0369], ["N", "2i", 0.3911, 0.2058, 0.1111], ["N", "2i", 0.4001, 0.9386, 0.3807], ["N", "2i", 0.4739, 0.8067, 0.3696], ["N", "2i", 0.4517, 0.322, 0.6365], ["H", "2i", 0.0354, 0.8513, 0.4735], ["H", "2i", 0.0481, 0.4579, 0.2239], ["H", "2i", 0.0248, 0.2976, 0.5662], ["H", "2i", 0.0928, 0.289, 0.9324], ["H", "2i", 0.0826, 0.5036, 0.6281], ["H", "2i", 0.2152, 0.1207, 0.5478], ["H", "2i", 0.2726, 0.7006, 0.5834], ["H", "2i", 0.2837, 0.4369, 0.4092], ["H", "2i", 0.2788, 0.634, 0.0707], ["H", "2i", 0.3122, 0.0451, 0.8629], ["H", "2i", 0.2906, 0.578, 0.7383], ["H", "2i", 0.3373, 0.8177, 0.7856], ["H", "2i", 0.376, 0.3942, 0.259], ["H", "2i", 0.4168, 0.7903, 0.1527], ["H", "2i", 0.445, 0.2482, 0.3984]], "relaxed_in": "r²SCAN+rVV10", "starting_structure": "a measured one from the Crystallography Open Database"}, "ground_state": {"method": "r²SCAN+rVV10", "program": "dft", "energy_above_hull_meV_per_atom": 258, "magnetic_order": "none"}, "notes_on_the_results": {"notes": ["Electrons, whose edge lies at the zone-boundary point k = (0.5, 0, 0): 7.69 mₑ at 11° from a, 22.9 at 16° from [1−10] and 88 at 7° from the normal to the ab plane, with a harmonic mean of 16.2. Their density-of-states mass, with all bands and valleys, is 9.91 mₑ. At the edge's own wavevector, the next band lies 0.17 eV higher. Among the states within 0.1 eV of the edge, that vertical distance falls to about 0.05 eV.", "HSE06 puts the valence top at zone-boundary point k = (0.5, 0.5, 0.5), so the holes' masses may differ from these.", "The remaining notes are on the crystal's structure and ground state.", "Its volume ends 8% smaller than in the measured structure from which it began. The calculation leaves out thermal and zero-point expansion."], "on_the_method": {"known_error": "We have no test on crystals of molecules or on bands as narrow as its electrons' and holes', whose masses depend strongly on the functional, and whose real carriers often hop as small polarons."}}, "run_times": {"this_property": ["r²SCAN+rVV10 single point with band energies, 6 runs (70 atoms, 18 k-points): from 12 s (bands at 1 k-point) to 1.7 min (bands at 286 k-points) on 16 vCPUs, summing to 5.0 min.", "BoltzTraP2, band interpolation and Boltzmann transport (70 atoms, 10 bands, 320 irreducible k-points): 4 s on 4 vCPUs (AMD EPYC).", "Together these used 81 vCPU-minutes."]}}